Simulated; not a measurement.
{"film": "amorphous In–Zn oxide (In:Zn = 1:5)", "defect": "one H in an oxygen vacancy", "method": "Plane-wave PAW DFT in VASP 6.6.1, with the potentials In_d, Ga_d_GW, Zn, O and H, at 450 eV, in a periodic amorphous cell of about 72 metal atoms, made self-consistent at the one k-point (¼, ¼, ¼). Each run begins with a rough one in PBEsol, which in a charged cell gives a BRMIX warning, as it starts from neutral atoms. Every run is a single point at a structure that r²SCAN relaxed in our DFT code, in a cell that a learned potential had quenched. A defect's structure is a minimum from a search about one site. It needn't be the lowest there, nor its charge the stable one. The cell has one defect for about 100 O, and a uniform background cancels any charge. Its O are matched to the perfect film's by the least movement, which also names any vacant site, and a distance from the defect is from the nearest of that site and its H. r²SCAN and LAK are meta-GGAs, and HSE06 is a screened hybrid. A quadrupole coupling, as NMR sees it, is C_Q = eQV_zz/h, where V_zz is the largest principal value in size of the electric field gradient at the nucleus, with the atoms at rest and no spin. η is that tensor's asymmetry, from 0 to 1, and near 1 the sign of C_Q means little. Q is 2.85783 for ²H, −25.58 for ¹⁷O, 772 for ¹¹⁵In, 107 for ⁷¹Ga and 122 for ⁶⁷Zn, in mb (Pyykkö, Mol. Phys. 116, 1328, 2018), the last good to 8%. The cores are frozen, so their polarisation is left out. The atoms described are any H, any hydroxyl's O, the nearest metal to any H on metal and, where electrons are trapped, the nearby metal or pair of metals whose spheres gain most s electrons in r²SCAN. Beside an H, those must also match the metals that hold the electrons in our DFT code. If that leaves no O or no metal, the most changed one is added, which is that within 4 Å whose 1s level the defect moves most, up or down. In, Ga and Zn count as bonded to O within 2.65, 2.35 and 2.5 Å, and to H within 2.45, 2.2 and 2.25, and H to O within 1.3.", "film's_making": "The film is modelled by 6 cubic, periodic and stoichiometric cells of 150 atoms, with no surface and no hydrogen of their own. A learned potential cooled each from a melt, at 30 K/ps from 1,900 to 700 K, at no pressure. Most compositions were cooled more slowly, but those like this one then tend to crystallise. 2 more of this film's cells were dropped for beginning to crystallise. r²SCAN relaxed the cells to zero pressure, though a cube keeps a shear stress of about 1 GPa, and aged them: it put a vacancy (neutral, and +2) or a proton at each O, or a hydride beside each metal atom, relaxed, undid that and relaxed again, and kept any form that was over 0.04 eV lower with no O–O or metal–metal bond. A wider search can still find lower ones. A sputtered or ALD film isn't made so, and its structure may differ.", "known_errors": "Against PySCF's r²SCAN with all electrons in 11 small molecules, the gradients at In, Ga and Zn were on average 10 to 12% too small with the usual potentials, and 2 to 4% with semicore ones, which free the next s and p shells. With either they were about 4% too small at O, and 3% too large at H. In four cells of amorphous InGaZnO₄, semicore potentials raised In's by 10%, Ga's by 9% and Zn's by 4%. No value here is corrected for that. In five defects' cells with the usual potentials, a cutoff of 600 eV or four k-points moved an element's in r²SCAN by under 1% on average. No larger cell was tried, and no second code has repeated a film.", "lab_check": "Against seven measured couplings of Zn, Ga and O in crystalline oxides and hydroxides, r²SCAN's median miss was 20%, which misses our bar of 15%, LAK's 20% and HSE06's 18%. r²SCAN's were 20 to 26% too small at three Ga, 43% at the one Zn, and up to 17% too large at three O. With semicore potentials, which we tried afterwards, its median miss was 18%. We found none at In or H, or in a film.", "series": "Quadrupole couplings: single H atoms in oxygen vacancies in amorphous In–Zn oxide (In:Zn = 1:5)", "cell": {"name": "cell 2, site 79", "atoms_with_no_defect": "In12 Zn60 O78", "side_Å": 12.24, "film's_density_g/cm³": 5.92}, "charge": "+1", "hydrogen_is": "H on metal", "metals_about_the_vacant_site_in_the_perfect_film": "InZn4", "atoms_within_4_Å_of_the_defect_or_described_below,_by_their_numbers_in_this_cell,_xyz_in_Å": "the vacant site: 0.68 -0.61 -0.49; H 149: 0.00 0.00 0.00; Zn 38: -0.52 0.09 -1.61; O 94: 1.32 -0.37 -2.22; In 2: 1.37 0.47 1.35; Zn 59: 1.04 -2.30 -1.85; Zn 42: -1.93 0.66 0.96; O 135: -0.36 1.57 1.96; O 116: -1.75 -1.22 1.40; Zn 63: -0.26 -2.39 1.16; Zn 13: 2.85 0.53 -1.55; O 141: 0.08 -3.30 -0.46; O 109: 1.11 -1.44 2.25; O 127: 2.29 1.77 -0.09; O 84: -1.98 -1.19 -1.92; O 120: -0.42 1.99 -2.24; O 102: 3.94 -0.47 -0.24; O 108: -2.93 1.36 -0.73; Zn 70: 1.13 2.81 -1.37; O 125: 2.79 -3.11 -1.71; O 80: 0.08 -2.39 -3.58; Zn 60: 3.83 -2.34 -0.17; Zn 53: 1.04 -0.82 -4.10; Zn 27: -1.90 -3.11 -1.07; Zn 49: -0.11 3.46 1.54; Zn 24: -0.40 -1.48 3.51; Zn 55: 1.86 -4.35 0.15", "nuclei": [{"nucleus": "²H of atom 149", "is": "an H on metal", "neighbours_(and_how_many_O_each_metal_has)": "Zn at 1.70 Å (3 O), In at 1.98 Å (4 O); nearest O at 2.54 and 2.55 Å", "C_Q_MHz": {"r²SCAN": 0.059, "LAK": 0.061, "HSE06": 0.062}, "η": {"r²SCAN": 0.12, "LAK": 0.13, "HSE06": 0.12}}, {"nucleus": "¹⁷O of atom 135", "is": "the most changed O within 4 Å", "neighbours_(and_how_many_O_each_metal_has)": "Zn at 1.95 Å (4 O), Zn at 2.03 Å (4 O), Zn at 2.07 Å (4 O), In at 2.14 Å (4 O)", "from_the_defect_Å": 2.54, "in_the_perfect_film": "Zn at 1.97 Å (4 O), Zn at 2.04 Å (4 O), Zn at 2.11 Å (4 O), In at 2.11 Å (5 O)", "moved_from_there_Å": 0.12, "in_the_perfect_film_in_r²SCAN": {"C_Q_MHz": 2.01, "η": 0.19}, "C_Q_MHz": {"r²SCAN": 1.2, "LAK": 1.13, "HSE06": 1.32}, "η": {"r²SCAN": 0.89, "LAK": 0.99, "HSE06": 0.82}}, {"nucleus": "⁶⁷Zn of atom 38", "is": "the nearest metal to an H on metal", "neighbours": "O at 1.96, 2.00 and 2.01 Å; H at 1.70 Å; nearest metal Zn at 2.87 Å", "from_the_defect_Å": 1.7, "in_the_perfect_film": "O at 1.91, 1.95 and 1.97 Å; nearest metal Zn at 2.94 Å", "moved_from_there_Å": 0.24, "in_the_perfect_film_in_r²SCAN": {"C_Q_MHz": 44.6, "η": 0.38}, "C_Q_MHz": {"r²SCAN": -14.4, "LAK": -14.5, "HSE06": -14.9}, "η": {"r²SCAN": 0.69, "LAK": 0.71, "HSE06": 0.66}}], "other_atoms_within_4_Å": {"columns": "the atom (and its neighbours), its distance from the defect in Å, C_Q in MHz in the perfect film in r²SCAN, the same here in r²SCAN, LAK and HSE06, and η here in r²SCAN", "rows": ["O 94 (Zn4, was InZn3) 1.86 -2.53 -2.79 -2.70 -2.81 0.12", "In 2 (4 O and 1 H, was 5 O) 1.98 161 209 207 222 0.31", "Zn 59 (4 O) 2.20 -16.5 18.8 19.2 19.0 0.37", "Zn 42 (4 O) 2.26 9.0 9.0 9.2 9.3 0.97", "O 116 (Zn3, was Zn4) 2.55 2.98 3.23 3.06 3.35 0.10", "Zn 63 (4 O) 2.61 26.1 31.0 31.5 31.6 0.66", "Zn 13 (4 O) 2.67 -31.2 -16.2 -16.6 -17.1 0.40", "O 141 (Zn4) 2.76 2.41 1.99 1.88 2.03 0.88", "O 109 (InZn3) 2.89 -2.51 -2.64 -2.45 -2.81 0.36", "O 127 (InZn3) 2.89 -1.14 1.88 1.79 1.96 0.77", "O 84 (Zn4) 3.00 2.86 3.26 3.08 3.34 0.45", "O 120 (InZn3) 3.03 2.15 1.89 1.78 1.96 0.80", "O 102 (Zn4) 3.28 -2.71 -2.45 -2.31 -2.54 0.48", "O 108 (InZn3) 3.31 -2.09 -1.84 -1.78 -1.88 0.92", "Zn 70 (4 O) 3.32 -8.2 -10.0 -10.2 -10.6 0.89", "O 125 (InZn3) 3.49 -3.21 -3.96 -3.76 -4.20 0.74", "O 80 (Zn4) 3.61 2.89 3.21 3.04 3.31 0.68", "Zn 60 (4 O) 3.62 -21.6 -22.7 -23.0 -24.0 0.54", "Zn 53 (4 O) 3.63 26.0 -19.2 -19.5 -20.3 0.16", "Zn 27 (4 O) 3.64 -18.8 -16.0 -16.3 -16.5 0.60", "Zn 49 (4 O) 3.79 -16.9 -18.4 -18.7 -19.1 0.95", "Zn 24 (4 O, was 5 O) 3.83 -14.5 -18.4 -18.7 -19.2 0.77", "Zn 55 (5 O) 3.98 -9.2 11.5 11.8 11.6 0.65"]}, "run_times": ["r²SCAN ground state, with core levels and field gradients, in VASP, 2 runs (150 atoms): 463 to 596 s each on 16 vCPUs (AMD EPYC, Intel Xeon).", "LAK ground state, with core levels and field gradients, in VASP (150 atoms): 343 s on 16 vCPUs (Intel Xeon).", "HSE06 ground state, with core levels and field gradients, in VASP (150 atoms): 2,338 s on 16 vCPUs (AMD EPYC)."]}